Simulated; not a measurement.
{"material": "amorphous Si₆₈Sr₂₇Al₅ oxynitride with 61% N", "family": "silicate glasses and oxynitrides", "design": {"base": "Si", "second": "Sr", "second_percent": 27, "third": "Al", "third_percent": 5, "fourth": null, "fourth_percent": 0, "nitrogen": 61}, "nominal_atomic_percent": {"Al": 2.17, "N": 34.55, "O": 22.09, "Si": 29.48, "Sr": 11.71}, "method": "The learned potential PET-MAD-S 1.6 cooled 6 melts of about 99 atoms (starting temperature 3700 to 4200 K) at 80 to 93 K/ps, with its pressure corrected to DFT's, to 45% of their starting temperature, and then to 300 K in a few ps. r²SCAN+rVV10 then relaxed each glass's atoms and volume at 0 K. Springs kept the hot anions from pairing. So fast a quench leaves more disorder than a real glass has, and the composition may really crystallise or unmix. VASP then calculated the cells in r²SCAN+rVV10 at one k-point, without spin. A cell counts as relaxed if no force is over 0.15 eV/Å. A learned potential proposes how the ions follow a strain or a field, and directions in which it slides are pinned. That can leave one cell's modulus a fifth too high. The moduli are Voigt's averages, an upper bound. Neighbours are counted within 1.32 times the cation's usual distance to its three nearest anions, and their means are over the cations. The mean bond length averages each kind of bond's median. The formation energy is from the elements' crystals and molecules, whose runs had their own cutoff and k-meshes, with no correction. The electrons' responses are plain r²SCAN's. The spectrum is of independent electrons on a finer mesh, with the empty bands raised by HSE06's shift. Tauc's line is fitted where α is 30,000 to 200,000 per cm, and no gap is given where it ends well below the cells' lowest transitions. The index is at 633 nm, from ε∞ in a finite field, with that spectrum's dispersion.", "check_against_measurements": {"summary": "Against measurements on dense films and bulk glasses of oxides and oxynitrides, this method's mean error, and its root-mean-square error in a change, were: density 1% low and 5% (45 cases); Young's modulus 18% low and 21% (29 cases); index 1% high and 3% (34 cases); dielectric constant κ 3% low and 37% (76 cases); Tauc gap 13% low and 23% (31 cases, and 1 with no value). Over amorphous materials of all sorts, they were 1% high and 2% for 50 bond lengths, and 1% high and 13% for 53 coordination numbers. No formation energy or thermal conductivity was compared.", "properties": {"density": {"bar": "met", "least_change_taken_as_resolved": "12%"}, "Young's modulus": {"bar": "missed, with an error in a change of 21% (23% among films), against a bar of 11% and 64% for predicting no change", "least_change_taken_as_resolved": "26%"}, "refractive index": {"bar": "missed, with an error in a change of 4.1% among films, against a bar of 3.5% and 19% for predicting no change", "least_change_taken_as_resolved": "7%"}, "dielectric constant κ": {"bar": "missed, with an error in a change of 37% (45% among films), against a bar of 15% and 90% for predicting no change", "least_change_taken_as_resolved": "45%"}, "Tauc gap": {"bar": "missed, with an error in a change of 23%, against a bar of 9% and 39% for predicting no change", "least_change_taken_as_resolved": "26%"}, "mean bond length": {"bar": "missed, with an error in a change of 2.7% among films, against a bar of 2% and 22% for predicting no change", "least_change_taken_as_resolved": "4%"}, "mean coordination number": {"bar": "missed, with an error in a change of 13% (15% among films), against a bar of 10% and 69% for predicting no change", "least_change_taken_as_resolved": "17%"}}}, "density_g_per_cm3": {"mean": 3.404, "standard_error": 0.017, "cells": 6}, "youngs_modulus_gpa": {"mean": 121.774, "standard_error": 4.452, "cells": 6}, "refractive_index": {"mean": 1.863, "standard_error": 0.004, "cells": 4}, "static_dielectric_constant": {"mean": 10.038, "standard_error": 0.195, "cells": 4}, "tauc_gap_ev": {"mean": 4.465, "standard_error": 0.143, "cells": 4}, "mean_coordination": {"mean": 4.747, "standard_error": 0.056, "cells": 6}, "mean_bond_length_angstrom": {"mean": 2.087, "standard_error": 0.013, "cells": 6}, "formation_energy_ev_per_atom": {"mean": -1.923, "standard_error": 0.007, "cells": 6}, "reuss_lower_bound_on_youngs_modulus_gpa": 111.837, "neighbours": {"Al": {"N": {"number": 3.0, "median_distance_angstrom": 1.923}, "O": {"number": 1.385, "median_distance_angstrom": 1.824}}, "N": {"Al": {"number": 0.19, "median_distance_angstrom": 1.923}, "Si": {"number": 2.371, "median_distance_angstrom": 1.726}, "Sr": {"number": 1.268, "median_distance_angstrom": 2.726}}, "O": {"Al": {"number": 0.137, "median_distance_angstrom": 1.824}, "Si": {"number": 1.611, "median_distance_angstrom": 1.666}, "Sr": {"number": 1.573, "median_distance_angstrom": 2.616}}, "Si": {"N": {"number": 2.777, "median_distance_angstrom": 1.726}, "O": {"number": 1.206, "median_distance_angstrom": 1.666}}, "Sr": {"N": {"number": 3.768, "median_distance_angstrom": 2.726}, "O": {"number": 2.986, "median_distance_angstrom": 2.616}}}, "spectrum": {"note": "Near and below the gap it includes the defect states that so fast a quench leaves.", "photon_energy_ev": [3.5, 4.0, 4.5, 5.0, 5.5, 6.0, 6.5, 7.0, 7.5], "epsilon_2": [0.002, 0.016, 0.074, 0.183, 0.399, 0.752, 1.249, 1.731, 2.319]}, "notes_on_the_results": {"remarks": ["HSE06's highest filled and lowest empty levels at Γ, which may be a defect's, lie 3.41, 4.13, 3.80, 3.87 eV apart in the cells. It puts the six levels on each side of the gap 0.92 eV further apart, on average, than r²SCAN does.", "Tauc's line is fitted to the cells' mean r²SCAN spectrum of independent electrons, raised by that much, where α is 30,000 to 200,000 cm⁻¹. α first reaches 10,000 cm⁻¹ at 4.60 eV and 100,000 cm⁻¹ at 6.00 eV.", "The cells' own indices are 1.859, 1.855, 1.875, 1.863, and those cells' mean density is 3.419 g/cm³."]}, "run_times": ["melt and quench on the learned potential PET-MAD-S 1.6 (with VASP's single points, to correct its pressure), 6 runs (97 to 102 atoms): 4,853 to 10,053 s each on 4 vCPUs (AMD EPYC, Intel Xeon).", "r²SCAN+rVV10 relaxation in VASP, 6 runs (97 to 102 atoms): 340 to 6,480 s each on 16 vCPUs (AMD EPYC).", "r²SCAN response to a field in VASP, 4 runs (97 to 99 atoms): 734 to 1,441 s each on 16 vCPUs (AMD EPYC, Intel Xeon).", "r²SCAN+rVV10 force constants in VASP, 4 runs (97 to 99 atoms): 425 to 797 s each on 16 vCPUs (AMD EPYC, Intel Xeon).", "r²SCAN+rVV10 elastic constants in VASP, 6 runs (97 to 102 atoms): 717 to 1,684 s each on 16 vCPUs (AMD EPYC, Intel Xeon).", "HSE06 levels in VASP, 4 runs (97 to 99 atoms): 137 to 174 s each on 16 vCPUs (AMD EPYC, Intel Xeon).", "r²SCAN optical spectrum in VASP, 4 runs (97 to 99 atoms): 447 to 709 s each on 16 vCPUs (AMD EPYC, Intel Xeon)."]}